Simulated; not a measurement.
{"formula": "ThRhSb", "space_group": "F-43m", "property": "orbital make-up of the electronic states", "method": {"name": "r²SCAN+rVV10, with Löwdin's projections of the states", "program": "our DFT code", "known_error": "In our tests on 61 crystals, our DFT code and VASP agreed within 0.05 eV on a centre and 1 point on a share nine times in ten, but another choice of orbitals often changes a share by 10 to 60% of itself, and typically moves a centre by 0.1 eV, or by 0.3 for an early metal's d and 0.7 for a metal's p."}, "notes": ["Our DFT code projects the states on free atoms' orbitals, made orthogonal by Löwdin's method, and our own script averages over energy, so counts and shares are approximate.", "A shell's centre is the mean energy of the middle 80% of its filled states, over all its element's atoms, and its marks are the means around their 10% and 90% points. Its count includes its share of the bonds, so a formally empty shell has one too.", "Energies are from the valence-band top, and states are counted down to −12 eV, or −17 for Th 6d, Sb 5s and Sb 5p. A shell may have gaps between its marks, so its centre is a mean and needn't be a level. Weight in a distant band can pull a mark far out, and the centre too.", "The shares of the highest filled and the lowest empty state are means over any states that are degenerate with them. Those within 0.3 eV can differ, since a flatter band nearby can outweigh that state.", "In reality the 5f states of Th are much changed by spin–orbit coupling and by correlation, which are left out, so their figures are only a rough guide.", "The rest of the states lies in shells that aren't named, such as most elements' outer s, or in no orbital, as between the atoms. Most metals' empty p shells aren't projected on, so their neighbours' counts and shares take in part of that weight.", "The d shell of Th is wide enough to take in part of the neighbours' states, so its weight in the filled states can be too high.", "The f shell of Th is empty in the free atom, so its count is mixed in from other states, and its weight in the filled states depends much on the projection.", "r²SCAN puts the empty f levels of Th too low, so their share of the lowest empty states can be too high.", "These states are calculated without spin–orbit coupling, which would split Sb 5p, Th 5f and Th 6d.", "The remaining notes are on the crystal's structure and ground state.", "Without spin–orbit coupling, a narrow gap in r²SCAN+rVV10 of a compound of Sb, Te, Hg or Tl can be too wide as well as too narrow."], "structure": {"cell": {"a": 6.679}, "sites": [["Th", "4a", 0, 0, 0], ["Rh", "4c", 0.25, 0.25, 0.25], ["Sb", "4b", 0.5, 0.5, 0.5]], "relaxed_in": "r²SCAN+rVV10", "starting_structure": "a calculated one from the Materials Project"}, "values": {"filled_shells": {"Th 6d": {"electrons_per_atom": 2.8, "centre_eV": -2.19, "lower_mark_eV": null, "upper_mark_eV": -0.4}, "Th 5f": {"electrons_per_atom": 0.5, "centre_eV": -1.99, "lower_mark_eV": -4.0, "upper_mark_eV": -0.4}, "Rh 4d": {"electrons_per_atom": 8.3, "centre_eV": -2.21, "lower_mark_eV": -3.7, "upper_mark_eV": -0.7}, "Sb 5s": {"electrons_per_atom": 1.5, "centre_eV": -9.36, "lower_mark_eV": -9.7, "upper_mark_eV": -6.2}, "Sb 5p": {"electrons_per_atom": 3.4, "centre_eV": -2.67, "lower_mark_eV": -4.3, "upper_mark_eV": -0.4}}, "shares_within_0.3_eV_of_the_valence_band_top_percent": {"Rh 4d": 33, "Th 6d": 33, "Sb 5p": 24, "Th 5f": 5, "the rest": 4}, "shares_within_0.3_eV_of_the_conduction_band_bottom_percent": {"Th 6d": 32, "Rh 4d": 30, "Th 5f": 17, "Sb 5p": 14, "Sb 5s": 1, "the rest": 6}, "shares_of_the_highest_filled_state_percent": {"Th 6d": 63, "Sb 5p": 17, "Th 5f": 10, "Rh 4d": 6, "the rest": 4}, "shares_of_the_lowest_empty_state_percent": {"Rh 4d": 30, "Th 6d": 29, "Th 5f": 18, "Sb 5p": 12, "Sb 5s": 3, "the rest": 9}}, "ground_state": {"method": "r²SCAN+rVV10", "program": "our DFT code", "energy_above_hull_meV_per_atom": 0, "magnetic_order": "none"}, "notes_on_the_results": {"notes": ["Part of Th 6d lies far down, among the s bands, which pull its lower mark down to −6.3 eV, so that isn't given as a value."]}, "run_times": {"this_property": ["Our DFT code, r²SCAN+rVV10 single point with density of states (3 atoms, 8×8×8 k-mesh, 15×15×15 k-mesh for the density of states): 12 s on 4 vCPUs (AMD EPYC)."]}}